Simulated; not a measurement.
{"molecule": "NbF4Cl", "what": "The cross section and rate for the ionisation of chlorotetrafluoroniobium by electrons, with its polarisability, in the gas", "formula": "ClF4Nb", "about": "Each species is calculated as one molecule in vacuum, in its lowest form found. Molecules are chosen to fill series, and some have never been made.", "series": ["The ions of MF4Cl, in the gas", "The ions of NbF4X, in the gas", "The ions of NbFₙCl, in the gas", "The ions of NbF₅₋ₙClₙ, in the gas"], "method": {"structure": "The lowest form found of the neutral, a singlet, from starts that the learned potential OrbMol-v2 proposed. It was relaxed in ωB97X-D3(BJ), in PySCF.", "cross_section": "The binary-encounter-Bethe (BEB) model of Kim and Rudd (Phys. Rev. A 50, 3954), a formula with no fitted constant, on the binding and kinetic energies of Hartree–Fock orbitals from PySCF 2.15.1. Those are in def2-TZVP. The level with the largest share (94%) of the orbital that ωB97X-D3(BJ)'s ion lacks is moved to ωB97M-V's vertical ionisation energy, as is any that lies above that, and the others keep Hartree–Fock's energies, which are often too deep. The rates depend strongly on those levels, so they're rougher than the peak. It's the total over all the ions that a collision gives, but leaves out excitation followed by autoionisation. Orbitals of like energies are listed together. Atoms beyond Ne have that basis uncontracted, and SBKJC core potentials, after Huo and Kim (Chem. Phys. Lett. 319, 576). Ionisation from those cores is left out.", "on_G₀W₀'s_levels": "The same sum, on ωB97X-D3(BJ)'s orbitals in that basis, with their binding energies from PySCF's G₀W₀ (density-fitted, by analytic continuation), and with no level moved. Each estimates a band of the photoelectron spectrum, without spin–orbit coupling, though beyond about 20 eV a real band often breaks up into satellites. Levels that DFT puts deeper than 40 eV only keep DFT's energies, and are marked so. A level's make-up is Löwdin's, in the free atoms' orbitals.", "dipole_and_polarisability": "ωB97M-V without its VV10 term, in PySCF, with all electrons in x2c-TZVPPall and diffuse functions. The polarisability is the electronic part alone, from the dipole in small static fields."}, "checks_against_measurements": ["On 1 measured peak cross section of a transition metal's compound, BEB on Hartree–Fock's levels is off by 0.30 Å² (2.0%), but that is too few to judge. BEB on G₀W₀'s levels is off by 9.7%.", "The rates, and the cross sections away from the peak, aren't checked.", "On 23 measured first photoelectron bands of transition metals' compounds (mostly closed shells), G₀W₀ is off by a mean of 0.25 eV (2.6%) and at most 0.7 eV, which passes the limit of 5% that was set beforehand. Their deeper levels aren't checked.", "On 16 measured polarisabilities (of hydrides, halides, three metallocenes and OsO4), ωB97M-V is off by a mean of 0.31 Å³ (3.6%), which passes the limit of 6% that was set beforehand, as do its trends. It had no case like this one, so this counts as unchecked."], "vertical_ionisation_energy_eV": {"ωB97M-V": 13.01, "PBE0-D3(BJ)": 12.89, "r²SCAN-D4": 12.69, "B2GP-PLYP-D3(BJ)": 12.97, "CCSD(T)": 13.04}, "Hartree–Fock_orbitals_[binding_eV,kinetic_eV,electrons]": [[14.2, 28.3, 2, "moved to the ionisation energy"], [14.4, 25.3, 2], [15.9, 31.9, 2], [17.6, 89.6, 4], [18.1, 82.3, 6], [18.6, 84.3, 2], [19.0, 79.9, 2], [19.8, 76.4, 4], [20.2, 75.2, 4], [21.0, 78.7, 2], [30.9, 16.3, 2], [41.9, 107.1, 2], [43.1, 104.9, 4], [43.7, 105.5, 2], [52.7, 48.1, 6], [81.8, 31.4, 2], [716.3, 1013.4, 8]], "BEB_cross_section_Å²": {"15 eV": 0.183, "20 eV": 1.24, "30 eV": 4.23, "50 eV": 7.41, "70 eV": 8.74, "100 eV": 9.33, "200 eV": 8.45, "500 eV": 5.52, "1000 eV": 3.5}, "its_peak": {"eV": 108, "Å²": 9.35}, "BEB_rate_coefficient_for_Maxwellian_electrons_m³_per_s": {"kT = 2 eV": {"value": 3.2e-17, "with_the_methods'_highest_and_lowest_ionisation_energies": [3.1e-17, 3.6e-17]}, "kT = 3 eV": {"value": 4.7e-16, "with_the_methods'_highest_and_lowest_ionisation_energies": [4.7e-16, 5e-16]}, "kT = 5 eV": {"value": 5.1e-15, "with_the_methods'_highest_and_lowest_ionisation_energies": [5.1e-15, 5.3e-15]}, "kT = 10 eV": {"value": 4e-14, "with_the_methods'_highest_and_lowest_ionisation_energies": [4e-14, 4.1e-14]}}, "on_G₀W₀'s_levels": {"G₀W₀_levels_[binding_eV,kinetic_eV,electrons,make-up]": [[13.1, 33.3, 2, "85% Cl 3p"], [13.4, 28.1, 2, "89% Cl 3p"], [14.5, 43.3, 2, "65% Cl 3p, 25% F 2p"], [14.9, 92.1, 2, "99% F 2p"], [15.3, 88.2, 4, "98% F 2p"], [15.5, 79.6, 4, "89% F 2p"], [16.0, 86.1, 2, "98% F 2p"], [16.4, 79.1, 2, "89% F 2p"], [17.0, 70.0, 2, "76% F 2p, 21% Nb 4d"], [17.4, 74.6, 6, "78% F 2p"], [18.1, 79.5, 2, "78% F 2p"], [25.7, 16.4, 2, "90% Cl 3s"], [35.8, 110.2, 2, "93% F 2s"], [36.8, 107.1, 6, "87% F 2s"], [46.5, 46.5, 6, "92% Nb 4p", "DFT's"], [71.5, 31.3, 2, "97% Nb 4s", "DFT's"], [674.6, 1012.9, 8, "100% F 1s", "DFT's"]], "BEB_cross_section_Å²": {"15 eV": 0.259, "20 eV": 2.19, "30 eV": 5.77, "50 eV": 9.4, "70 eV": 10.8, "100 eV": 11.4, "200 eV": 10.1, "500 eV": 6.5, "1000 eV": 4.1}, "its_peak": {"eV": 102, "Å²": 11.4}, "BEB_rate_coefficient_for_Maxwellian_electrons_m³_per_s": {"kT = 2 eV": 5.1e-17, "kT = 3 eV": 7.5e-16, "kT = 5 eV": 7.6e-15, "kT = 10 eV": 5.5e-14}, "agreement": "Its first level, at 13.14 eV, is 1% above ωB97M-V's vertical ionisation energy. Its peak is 22% above that on Hartree–Fock's levels, and its rate at kT = 3 eV is 59% above theirs."}, "in_ωB97M-V": {"dipole_moment_D": 0.81, "mean_polarisability_Å³": 8.26}, "atoms_in_ωB97X-D3(BJ)_Å": "Nb 0.000 0.000 0.000; F -0.568 0.558 1.686; F 0.779 -0.730 -1.528; F -0.503 -1.701 0.472; F 1.612 0.803 0.354; Cl -1.512 1.227 -1.128", "run_times": ["ωB97X-D3(BJ) relaxations of a neutral species, with its vibrations, and its single points in four functionals and with spin–orbit coupling, and its ions at that structure, its Hartree–Fock orbitals and its dipole in small fields, in PySCF (6 atoms): 346 s on 8 vCPUs (AMD EPYC).", "ωB97X-D3(BJ) single points of a neutral and its cation, with the neutral's Hartree–Fock orbitals and G0W0 levels, in PySCF (6 atoms): 88 s on 4 vCPUs (AMD EPYC)."]}